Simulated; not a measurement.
{"formula": "Mn3Fe(PO4)6", "space_group": "R3", "property": "magnetic moments under pressure", "method": {"name": "r²SCAN+U (U = 1.7 eV on Mn and 2.5 eV on Fe), from cells of slightly less and more volume with the shape and atoms relaxed, at 0 K", "program": "dft", "known_error": "In our tests of r²SCAN on three strongly magnetic metals, the net moment's fall with pressure was within 12% of the measured one in two of them, but three times too small in YFe₂, and in 29 crystals whose d ln m/d ln V was 1 or more, another meta-GGA found no magnetic order in half, and typically differed by a factor of two in the rest."}, "notes": ["The remaining notes are on the crystal's structure and ground state.", "r²SCAN+U can choose the wrong magnetic order, or give one to a crystal that really has none."], "caution": "Some of these results are doubtful; see the notes after them.", "structure": {"cell": {"a": 8.092, "c": 21.516}, "sites": [["Mn", "3a", 0, 0, 0], ["Mn", "3a", 0, 0, 0.2114], ["Mn", "3a", 0, 0, 0.4919], ["Fe", "3a", 0, 0, 0.7055], ["P", "9b", 0.0016, 0.7171, 0.6018], ["P", "9b", 0.0029, 0.2842, 0.1015], ["O", "9b", -0.0018, 0.1915, 0.1641], ["O", "9b", 0.0081, 0.8114, 0.54], ["O", "9b", 0.0297, 0.1969, 0.4393], ["O", "9b", 0.0881, 0.2166, 0.0501], ["O", "9b", 0.0941, 0.226, 0.7555], ["O", "9b", 0.1658, 0.6973, 0.9311], ["O", "9b", 0.2012, 0.7562, 0.3203], ["O", "9b", 0.2031, 0.7588, 0.6165]], "relaxed_in": "r²SCAN+U (U = 1.7 eV on Mn and 2.5 eV on Fe)", "starting_structure": "a calculated one from the Alexandria database"}, "values": {"log_moment_slope_with_log_volume": 0.88, "hydrostatic_bulk_modulus_GPa": 62.2}, "ground_state": {"method": "r²SCAN+U", "program": "dft", "energy_above_hull_meV_per_atom": 103, "magnetic_order": "ferromagnetic", "kind_of_order_is_decided_in_this_method": false}, "notes_on_the_results": {"notes": ["With 2% less and more volume (steps of 0.02 in ln V), and the shape and atoms relaxed, in the same magnetic order, the pressure changes by +1.31 and −1.18 GPa, which is a bulk modulus of 62.2 GPa. Each 1% of volume changes a by 0.32% and c by 0.36%.", "The integral of the spin density's size, which is 0.45 μB per atom, changes by −1.74% when squeezed and by +1.79% when stretched, so d ln m/d ln V is 0.88. The net moment doesn't change.", "Its elastic constants didn't settle whether the structure is mechanically stable, and these results are for it with its symmetry kept.", "The remaining notes are on the crystal's structure and ground state.", "The magnetic order is undecided, since the lowest states are too close to rank with confidence.", "The Mn ions lie on a symmetry axis and, by a rough count from the net moment, may have their d level partly filled. Uniform strains that split it led to no clearly lower state, but no run started from a Jahn–Teller distortion that alternates from ion to ion. So r²SCAN+U could have missed a gap that needs such a distortion, or an order of the orbitals or charges.", "The ground state's Fermi level lies less than 0.1 eV below a gap of about 0.4 eV, with 1 hole between them for every 34 atoms.", "The crystal comes out as a metal with its U, which suits insulators: a U favours moments, and an order of charges or orbitals that would open a gap can be missed."]}, "run_times": {"this_property": ["r²SCAN+U relaxation in a fixed cell, 5 runs (34 atoms, 6×6×6 k-mesh, spin-polarised): from 2.9 min (2 steps) to 7.0 min (7 steps) on 16 vCPUs (Intel Xeon), summing to 21 min."]}}